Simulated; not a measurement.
{"material": "A free film of α-PbO₂-type (Pbcn) GeO2 with (100) faces, 6 layers of cations thick, at its crystal's own lattice, with 3 × (H2O taken up) on each face of the cell", "series": ["A free film of α-PbO₂-type (Pbcn) GeO2 with (100) faces, 6 layers of cations thick, at its crystal's own lattice, with both faces ended alike. What changes is the ending.", "A free film of a compound in the phase α-PbO₂-type (Pbcn) with (100) faces, 6 layers of cations thick, at its crystal's own lattice, with 3 × (H2O taken up) on each face of the cell. What changes is the compound.", "A free film of α-PbO₂-type (Pbcn) GeO2 with (100) faces, 6 layers of cations thick, at its crystal's own lattice, with n × (H2O taken up) on each face of the cell. What changes is the number n."], "method": "Plane-wave PAW DFT in VASP 6.6.1, with static nuclei and a 600 eV cutoff, on a neutral periodic film of Ge12O30H12 with 14 Å of vacuum and a dipole correction. It was cut from the crystal's r²SCAN+rVV10 structure (indexed on a cell of 4.305, 5.324 and 4.773 Å at 90.0°, 90.0° and 90.0°), with a face of 4.773 × 5.324 Å at 90.0°. Energies are on a 2×3 k-mesh that is shifted off Γ. Levels are on a 4×4 one with Γ, which can miss a band's edge, and so are HSE06's energies, as differences from r²SCAN+rVV10's. One-shot HSE06 is HSE06's energy and levels on r²SCAN+rVV10's orbitals, without self-consistency. There is no vibrational energy, substrate or electrode. The learned potential PET-MAD, with an electrostatic term of ours, relaxed 1000 arrangements of a face on 2 cuts of the crystal, with the inside held, and then 64 whole films. It also relaxed 3 starts made from the forms that like films take at another thickness or strain, in a smaller cell or in a like compound. With steps from PET-MAD, r²SCAN+rVV10 relaxed 5 structures, and this is the lowest that keeps the phase. The others ended +0.00, +0.03, +0.04 and +0.07 eV from it. No larger cell was searched, and no other phase unless this film or a like one fell into it. Every atom was free, with no symmetry. The other functionals' values are single points on that structure and on its crystal's. By our own marks, a film keeps its phase if at most a twentieth of its middle layers' bonds break, as few are new, and as vectors they lie within 0.35 Å of the crystal's on average. A bond that moves by over 1.2 Å counts as broken.", "known_errors": ["r²SCAN+rVV10's adsorption energies of water, with no vibrations, against 10 heats measured on oxides' powders: 39% off on average (our mark is 25%), and 10 are too large in size; the changes between them are 59% off (mark 50%), and 26 of 33 go the right way. This missed our marks.", "r²SCAN+rVV10's adsorption energies of water and ammonia, with no vibrations, against 6 from thermal desorption off single faces of TiO2 and MgO: 24% off on average (our mark is 25%), and 5 are too large in size; the changes between them are 40% off (mark 50%), and 6 of 6 go the right way. This met our marks.", "r²SCAN+rVV10's surface energies with water, against 7 measured on powders: 62% off on average (our mark is 25%), and 0 are too large in size; the changes between them are 92% off (mark 50%), and 13 of 17 go the right way. This missed our marks.", "The crystals' ionisation energies in HSE06, one-shot or self-consistent, against 9 from photoemission on oxides and GaN: 7% off on average (our mark is 10%), and 3 are too large in size; the changes between them are 71% off (mark 50%), and 24 of 27 go the right way. This missed our marks.", "A search with twice the effort, from another seed, found a lower form, by over 0.02 J/m², in 3 of 34 films with an ending or moved ions that keep their phase. The largest gain was 0.09 J/m², or 8% of their mean surface energy.", "The records give the forms so found, but a film with no such start may have missed as much.", "With hydrogen on the faces, the levels depend on which of several nearly tied arrangements is lowest. In 33 of our first 94 watered films with several forms, those within 0.1 eV of each other differed by over 0.5 eV in the vacuum's step, and by up to 1.9 eV, or 30% of an ionisation energy.", "In PBEsol, Quantum ESPRESSO's energies for each area differ from VASP's by 1.1% on average, in 82 of our bare films.", "On average over the 15 of our bare GeO2 films that had both, one-shot HSE06 differs from self-consistent HSE06 by 0.5% in the energy for each area, +0.01 eV (+0.1%) in the ionisation energy and -0.02 eV (-0.6%) in the gap."], "doubts": ["Some of these results are doubtful; see the notes after them."], "thickness_at_the_crystal's_density_nm": 1.29, "r²SCAN+rVV10_phase": "Of the 36 bonds that its middle has as cut, it has broken 0, and it has made 0 new. As vectors they lie 0.01 Å from the crystal's. The coordination there is 6.0. So it keeps its phase.", "energies": {"about": "The film's energy over that of its crystal and the gases, for the area of its two faces, so it's their mean. The cell takes up 6 H2O, as free molecules at 0 K.", "surface_energy_J_per_m2": {"r²SCAN+rVV10": -0.692, "r²SCAN": -0.677, "PBEsol": -0.811, "LDA": -1.314, "one-shot HSE06": -0.492}, "the_compound's_usual_phase": "rutile (P4₂/mnm)", "the_film's_energy_over_that_phase's_crystal_and_the_gases_meV_per_cation": {"r²SCAN+rVV10": -83.2, "r²SCAN": -70.3, "PBEsol": -116.3, "LDA": -256.1, "one-shot HSE06": -14.9}, "its_own_crystal's_part_of_that_meV_per_cation": {"r²SCAN+rVV10": 99.7, "r²SCAN": 108.8, "PBEsol": 98.0, "LDA": 91.3, "one-shot HSE06": 115.0}, "coverage": "11.81 × (H2O taken up) per nm²", "energy_of_the_change_from_the_bare_film_eV": {"for": "each (H2O taken up)", "r²SCAN+rVV10": -1.477, "r²SCAN": -1.317, "PBEsol": -1.292, "LDA": -1.708, "one-shot HSE06": -1.128, "methods_agree_on_the_sign": "yes"}}, "r²SCAN+rVV10_stress": {"about": "The film's stress beyond its crystal's, as the mean of its two faces. It's positive where a face would shrink, and x is along the cell's first axis.", "surface_stress_N_per_m": {"xx": -3.63, "yy": -2.73, "xy": 0.18}}, "levels_eV": {"the_top's_vacuum_over_the_bottom's": {"r²SCAN+rVV10": 0.09, "r²SCAN": 0.09, "PBEsol": 0.09, "LDA": 0.09}, "about_the_edges": "Against the vacuum beside each face. The film's own edges are its last filled and first empty levels, wherever in the film they lie. The crystal's edges are those of the bulk, placed by the mean potential at the middle layers' cations, so they leave out surface states and confinement.", "the_film's_own_edges": {"r²SCAN+rVV10": {"top": {"ionisation_energy": 7.46, "electron_affinity": 4.07}, "bottom": {"ionisation_energy": 7.37, "electron_affinity": 3.99}, "gap": 3.39}, "one-shot HSE06": {"top": {"ionisation_energy": 8.36, "electron_affinity": 3.76}, "bottom": {"ionisation_energy": 8.27, "electron_affinity": 3.67}, "gap": 4.6}}, "the_crystal's_edges": {"r²SCAN+rVV10": {"top": {"ionisation_energy": 7.36, "electron_affinity": 4.58}, "bottom": {"ionisation_energy": 7.27, "electron_affinity": 4.49}, "gap": 2.78}, "one-shot HSE06": {"top": {"ionisation_energy": 8.2, "electron_affinity": 4.26}, "bottom": {"ionisation_energy": 8.11, "electron_affinity": 4.17}, "gap": 3.94}}, "change_in_the_crystal's_ionisation_energy_from_the_bare_film_as_the_faces'_mean": {"r²SCAN+rVV10": -1.95, "one-shot HSE06": -1.96, "methods_agree_on_the_sign": "yes"}}, "r²SCAN+rVV10_structure": {"about": "Coordinations are Hoppe's effective ones, with their weighted bond lengths. An anion's charge is Bader's, with its hydrogens'. A face's anions are those down to 1.2 Å under its outer layer of cations.", "space_group_within_0.05_A": "P1", "its_cut_leaves_two_like_faces": true, "the_crystal": {"coordination": 6.0, "bond_A": 1.89, "bader_charge_e": 2.59, "anions": ["8 O on 3 cations at 1.89 Å, -1.29 e"]}, "layers_of_cations_from_the_top": {"coordination": [5.9, 5.9, 6.0, 6.0, 5.9, 5.9], "bond_A": [1.881, 1.887, 1.89, 1.89, 1.887, 1.881], "bader_charge_e": [2.58, 2.59, 2.59, 2.59, 2.59, 2.58]}, "spacings_between_them_A": [2.164, 2.151, 2.153, 2.151, 2.163], "their_changes_from_the_crystal's_percent": [0.5, -0.1, 0.0, -0.1, 0.5], "each_face's_anions_and_any_foreign_ones_inside": {"top": ["4 O on 3 cations at 1.90 Å, -1.30 e", "2 OH on 1 cation at 1.81 Å, -0.65 e", "2 OH on 2 cations at 1.90 Å, -0.63 e", "1 OH2 on 0 cations, +0.03 e"], "bottom": ["4 O on 3 cations at 1.90 Å, -1.30 e", "2 OH on 1 cation at 1.81 Å, -0.65 e", "2 OH on 2 cations at 1.90 Å, -0.63 e", "1 OH2 on 0 cations, +0.02 e"]}, "cell_A": [[4.773, 0.0, 0.0], [0.0, 5.324, 0.0], [0.0, 0.0, 32.2]], "fractional_positions": {"H": "0.3309 0.5770 0.7832; 0.5672 0.7207 0.7604; 0.5391 0.4306 0.7294; 0.9389 0.0797 0.7090; 0.4770 0.9782 0.7057; 0.1582 0.7675 0.7038; 0.1585 0.2643 0.2988; 0.4734 0.4744 0.2968; 0.9390 0.5768 0.2949; 0.5521 0.9279 0.2738; 0.6340 0.2141 0.2437; 0.7696 0.0079 0.2168", "O": "0.5239 0.5635 0.7748; 0.6462 0.8805 0.7100; 0.1421 0.1082 0.7067; 0.0647 0.6036 0.7017; 0.5734 0.3893 0.6994; 0.4102 0.6210 0.6386; 0.9119 0.3871 0.6382; 0.4217 0.1151 0.6333; 0.9202 0.8892 0.6333; 0.0771 0.1161 0.5710; 0.5771 0.8893 0.5709; 0.5759 0.3903 0.5664; 0.0762 0.6152 0.5662; 0.9177 0.3895 0.5041; 0.4178 0.6155 0.5040; 0.4178 0.1155 0.4994; 0.9177 0.8896 0.4994; 0.0762 0.1154 0.4372; 0.5758 0.8905 0.4370; 0.5772 0.3894 0.4325; 0.0771 0.6162 0.4324; 0.9203 0.3894 0.3701; 0.4217 0.6154 0.3701; 0.9122 0.8872 0.3652; 0.4098 0.1212 0.3648; 0.5729 0.8902 0.3041; 0.0632 0.1019 0.3016; 0.1421 0.6070 0.2967; 0.6474 0.3815 0.2936; 0.5920 0.0611 0.2279", "Ge": "0.7417 0.6603 0.6692; 0.2417 0.3427 0.6691; 0.7470 0.1594 0.6020; 0.2466 0.8460 0.6018; 0.2473 0.3453 0.5351; 0.7471 0.6599 0.5351; 0.2472 0.8454 0.4683; 0.7470 0.1600 0.4683; 0.2468 0.3462 0.4016; 0.7470 0.6597 0.4014; 0.7416 0.1608 0.3344; 0.2414 0.8421 0.3342"}}, "notes_on_the_results": {"doubts": ["Some of its molecules are on no cation, and can turn at little cost, so its levels and the vacuum's step are those of just one of many nearly tied arrangements."]}, "run_times": ["a crystal's r²SCAN+rVV10 relaxation in VASP, with steps from PET-MAD, 2 runs (6 to 12 atoms): 347 to 884 s each on 16 vCPUs (AMD EPYC).", "a search of the faces with the learned potential PET-MAD, 6 runs (36 to 54 atoms): 60 to 395 s each on 16 vCPUs (AMD EPYC, Intel Xeon).", "a film's r²SCAN+rVV10 relaxation in VASP, with steps from PET-MAD, 6 runs (36 to 54 atoms): 377 to 2,185 s each on 16 vCPUs (AMD EPYC, Intel Xeon).", "relaxations with the learned potential PET-MAD, 4 runs (54 atoms): 25 to 51 s each on 8 vCPUs (AMD EPYC, Intel Xeon).", "a film's single points in VASP, in r²SCAN+rVV10, r²SCAN, PBEsol and the LDA, with Bader's charges by critic2, 2 runs (36 to 54 atoms): 660 to 1,474 s each on 16 vCPUs (AMD EPYC).", "a film's one-shot HSE06 single point in VASP, after one in r²SCAN+rVV10, 2 runs (36 to 54 atoms): 1,679 to 2,319 s each on 16 vCPUs (AMD EPYC).", "a crystal's single points in VASP, in r²SCAN+rVV10, r²SCAN, PBEsol and the LDA, with Bader's charges by critic2 (12 atoms): 358 s on 8 vCPUs (Intel Xeon).", "a crystal's one-shot HSE06 single point in VASP, after one in r²SCAN+rVV10, 3 runs (6 to 12 atoms): 287 to 1,395 s each on 16 vCPUs (AMD EPYC, Intel Xeon).", "a crystal's single points in VASP, in r²SCAN+rVV10, r²SCAN, PBEsol and the LDA, with Bader's charges by critic2, 2 runs (6 to 12 atoms): 267 to 441 s each on 16 vCPUs (AMD EPYC).", "a molecule's r²SCAN+rVV10 relaxation in VASP, and its single points in the other functionals (3 atoms): 457 s on 16 vCPUs (AMD EPYC)."]}